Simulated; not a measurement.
{"formula": "SrCaS2", "space_group": "P4/mmm", "property": "orbital make-up of the electronic states", "method": {"name": "r²SCAN+rVV10, with Löwdin's projections of the states", "program": "our DFT code", "known_error": "In our tests on 61 crystals, our DFT code and VASP agreed within 0.05 eV on a centre and 1 point on a share nine times in ten, but another choice of orbitals often changes a share by 10 to 60% of itself, and typically moves a centre by 0.1 eV, or by 0.3 for an early metal's d and 0.7 for a metal's p."}, "notes": ["Our DFT code projects the states on free atoms' orbitals, made orthogonal by Löwdin's method, and our own script averages over energy, so counts and shares are approximate.", "A shell's centre is the mean energy of the middle 80% of its filled states, over all its element's atoms, and its marks are the means around their 10% and 90% points. Its count includes its share of the bonds, so a formally empty shell has one too.", "Energies are from the valence-band top, and states are counted down to −17 eV. A shell may have gaps between its marks, so its centre is a mean and needn't be a level. Weight in a distant band can pull a mark far out, and the centre too.", "The shares of the highest filled and the lowest empty state are means over any states that are degenerate with them. Those within 0.3 eV can differ, since a flatter band nearby can outweigh that state.", "The rest of the states lies in shells that aren't named, such as most elements' outer s, or in no orbital, as between the atoms. Most metals' empty p shells aren't projected on, so their neighbours' counts and shares take in part of that weight.", "The empty d shells of Sr and Ca are projected on for the shares, and not for the counts.", "The d shells of Sr and Ca are wide enough to take in part of the neighbours' states, so their weight in the filled states can be too high.", "The remaining notes are on the crystal's structure and ground state.", "The gap in r²SCAN+rVV10 is typically 20 to 30% too narrow, by our tests."], "caution": "The crystal's structure or ground state is in some doubt; see the notes after the results.", "structure": {"cell": {"a": 4.144, "c": 5.858}, "sites": [["Sr", "1a", 0, 0, 0], ["Ca", "1d", 0.5, 0.5, 0.5], ["S", "1b", 0, 0, 0.5], ["S", "1c", 0.5, 0.5, 0]], "relaxed_in": "r²SCAN+rVV10", "starting_structure": "a calculated one from the Materials Project"}, "values": {"filled_shells": {"S 3p": {"electrons_per_atom": 5.5, "centre_eV": -1.26, "lower_mark_eV": -2.2, "upper_mark_eV": -0.6}}, "shares_within_0.3_eV_of_the_valence_band_top_percent": {"S 3p": 94, "Sr 4d": 3, "Ca 3d": 2, "the rest": 2}, "shares_within_0.3_eV_of_the_conduction_band_bottom_percent": {"Sr 4d": 48, "Ca 3d": 46, "S 3p": 2, "the rest": 4}, "shares_of_the_highest_filled_state_percent": {"S 3p": 98, "the rest": 2}, "shares_of_the_lowest_empty_state_percent": {"Sr 4d": 50, "Ca 3d": 47, "the rest": 4}}, "ground_state": {"method": "r²SCAN+rVV10", "program": "our DFT code", "energy_above_hull_meV_per_atom": 32, "magnetic_order": "none"}, "notes_on_the_results": {"notes": ["The remaining notes are on the crystal's structure and ground state.", "Another structure of this formula, one from Alexandria in space group R-3m, lies 20 meV per atom below the crystal."]}, "run_times": {"this_property": ["Our DFT code, r²SCAN+rVV10 single point with density of states, 2 runs (4 atoms, 180 k-points, 1,960-point k-mesh for the density of states): 16 s each on 4 vCPUs (AMD EPYC).", "Of these, the runs added for the analysis of the shells (methods run: r²SCAN+rVV10) used 64 vCPU-seconds.", "Of these, the runs added for the analysis of the band edges (methods run: r²SCAN+rVV10) used 64 vCPU-seconds.", "A calculation may also rest on runs that weren't added for it."]}}